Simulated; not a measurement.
{"formula": "PuCl4", "space_group": "P2/c", "property": "electric field gradients and quadrupole couplings", "method": {"name": "r²SCAN+rVV10", "program": "dft", "known_error": "In our tests on 74 crystals, none a known magnet or with a U, 83 quadrupole couplings lay typically 10% from the measured ones, but small ones can be far off, and in four salts with nearly degenerate d orbitals Fe's Mössbauer splittings were mostly 1.6 to 3 times too large."}, "notes": ["The gradients are for atoms at rest. Vzz is the tensor's principal value of largest size. A coupling is the size of eQVzz/h, for the isotope's tabulated quadrupole moment Q (Stone, IAEA, INDC(NDS)-0833, 2021). A site's number counts its element's sites in the structure's order.", "Spin–orbit coupling is left out, which can move the gradients at and beside Pu. In our tests it moved some heavy elements' by next to nothing, and Bi's in Bi₂Se₃ by over half.", "The gradients are those of the magnetic state, whose order, uneven filling of the orbitals or slight distortion can give a site a gradient or an asymmetry that the structure's symmetry forbids. Where it makes a site's atoms differ, the largest is given. An NQR line leaves out the hyperfine field of that order, which would split it.", "The remaining notes are on the crystal's structure and ground state.", "A partly filled 5f shell has several states in r²SCAN, and a calculation can end in one that is up to 0.1 eV per atom above the lowest, with another gap and another ranking of the magnetic orders.", "r²SCAN puts the filled 5f levels of plutonium too high and the empty ones too low, so the real gap may be much wider than r²SCAN's, as it was by 1.5 to 2 eV in our tests of three dioxides.", "r²SCAN+rVV10 can choose the wrong magnetic order, or give one to a crystal that really has none."], "caution": "The crystal's structure or ground state is in some doubt; see the notes after the results.", "structure": {"cell": {"a": 6.444, "b": 7.232, "c": 6.941, "beta": 112.61}, "sites": [["Pu", "2e", 0, 0.1575, 0.25], ["Cl", "4g", 0.2367, 0.1148, 0.0101], ["Cl", "4g", 0.2604, 0.382, 0.4928]], "relaxed_in": "r²SCAN+rVV10", "starting_structure": "a calculated one from the Alexandria database"}, "values": {"sites": {"Pu": {"Vzz_1e21_V_per_m2": null}, "Cl1": {"Vzz_1e21_V_per_m2": -5.76, "asymmetry": 0.43, "Vzz_axis": "at 85° to its shortest bond (to Pu)", "isotope": "35Cl", "quadrupole_coupling_size_MHz": 11.4, "highest_NQR_line_MHz": 5.86}, "Cl2": {"Vzz_1e21_V_per_m2": 4.9, "asymmetry": 0.3, "Vzz_axis": "at 21° to its shortest bond (to Pu)", "isotope": "35Cl", "quadrupole_coupling_size_MHz": 9.68, "highest_NQR_line_MHz": 4.91}}}, "ground_state": {"method": "r²SCAN+rVV10", "program": "dft", "energy_above_hull_meV_per_atom": 79, "magnetic_order": "ferromagnetic", "kind_of_order_is_decided_in_this_method": false}, "notes_on_the_results": {"notes": ["In 10²¹ V/m², Vzz comes out as −27.1 (asymmetry 0.38) at Pu. That isn't given as a value, since the f shell may be partly filled, and this calculation can't be relied on for which of its orbitals are filled.", "By Löwdin's projections, Cl1's p orbital along the axis of Vzz holds 1.82 electrons, and the two across it 1.72 each on average; Cl2's p orbital along the axis of Vzz holds 1.68 electrons, and the two across it 1.78 each on average. These counts move charge from anions to cations, so they compare only between sites with like neighbours, and to about 0.03 electron. In our tests an imbalance of under 0.2 electron followed the gradient poorly.", "The remaining notes are on the crystal's structure and ground state.", "The crystal lies 79 meV per atom above another structure of this formula, one built by analogy with a form of ThCl₄, in space group C2/c.", "The ground state's moments on plutonium are the spins alone, without the orbital moments that spin–orbit coupling brings. The real moments on plutonium, and their order, may be quite different, or they may vanish.", "The magnetic order is undecided, since the lowest states are too close to rank with confidence.", "The gap depends on the order: in r²SCAN+rVV10 and on the same k-points, another state, with opposed spins and no net moment, has a gap that is 0.05 eV wider."]}, "run_times": {"this_property": ["r²SCAN+rVV10 single point with electric field gradients (10 atoms, 144 k-points, spin-polarised): 2.2 min on 16 vCPUs (Intel Xeon).", "r²SCAN+rVV10 single point (10 atoms, 144 k-points, spin-polarised): 73 s on 16 vCPUs (Intel Xeon).", "Together these used 55 vCPU-minutes."]}}